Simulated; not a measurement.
{"material": "amorphous SiO₂/largely crystalline HfO₂ with an oxide layer of 75% Sc and 25% La", "family": "dipole layers between amorphous silica and largely crystalline hafnia", "design": {"dopant": "La", "codopant": "Sc", "share": 75}, "added_cations_1e14_per_cm2": {"La": 1.81, "Sc": 5.44}, "method": "Learned potentials made this structure. NEP89 quenched the two films, and PET-MAD relaxed them, and then, with every mass set to 25 u, melted the middle of the stack at 5000 K, held it at 3200 K for 4.5 ps, cooled it to 1400 K in 9 ps and then to 100 K, and relaxed it. r²SCAN at 500 eV (PAW, Γ point, dipole correction) then relaxed it for up to 12 steps, towards 0.12 eV/Å. Atoms tagged 0 stayed where the potentials put them, and those tagged 2 moved as one body. The undoped stacks' and crystalline oxides' values were calculated beforehand in the DFT code, with the same PAW files. A threshold shift is the vacuum step of a blank, which is the same stack with a layer of HfO₂, less this stack's.", "check_against_measurements": "This method missed its check: for six elements, differences between mean shifts were 0.32 V off, where 0.25 was allowed and predicting no change gives 0.44. That supports a large change's direction, and not its size. The other quantities are unchecked. Measured with Sc alone, in other stacks: −0.05 V for a whole film of its oxide, with fixed charge taken out (Adachi et al., ECS Transactions 11(4), 157, 2007).", "limits": "There is no silicon channel, gate metal or fixed charge, and the layer was put at the interface by hand. The potentials have no explicit long-range electrostatics. PET-MAD's energies favour large dipoles more than r²SCAN's do, so it probably exaggerates differences between layers. The slab's free faces can set its gap. The melt's height is fixed by an assumed volume for each oxide, which the added thickness mostly repeats.", "note": "This is one small glass. Its step scatters from glass to glass by 0.6 to 1.2 V, depending on the layer, so only the mean of many is a prediction. A state's shares are as the DFT code divides it among the atoms, and another division would give other shares.", "zero_of_the_shifts": "The blank only adds HfO₂ to HfO₂, which should shift nothing, yet its vacuum step lies 0.26 ± 0.05 V from that of the stack with no layer, for an unknown cause. So the zero of these shifts is unsure by about that much, and those from the blank were mostly more negative than the measured ones.", "threshold_shift_of_all_cells_V": {"mean": -0.344, "standard_error": 0.061, "cells": 128, "mean_from_the_stack_with_no_layer": -0.079}, "r2SCAN": {"vacuum_step_hafnia_less_silica_eV": -1.402, "slab_gap_eV": 4.517, "highest_filled_state_shares": {"O": 0.94, "Si": 0.01, "Hf": 0.02, "Sc": 0.02, "La": 0.01}, "lowest_empty_state_shares": {"O": 0.41, "Si": 0.0, "Hf": 0.58, "Sc": 0.01, "La": 0.0}, "threshold_shift_V": -0.293, "largest_force_left_eV_per_angstrom": 0.098, "dopants": {"La": {"effective_coordination_number": 6.09, "oxygen_bond_angstrom": 2.501, "share_of_its_oxygens_on_Si": 0.54, "share_of_its_oxygens_on_Hf": 0.54}, "Sc": {"effective_coordination_number": 4.53, "oxygen_bond_angstrom": 2.041, "share_of_its_oxygens_on_Si": 0.72, "share_of_its_oxygens_on_Hf": 0.36}}, "Si_O_Si_bridges": 40, "oxygens_on_one_Si": 17, "O_O_bonds": 0}, "structure_from_the_learned_potentials": {"cell_angstrom": [10.5, 10.5, 29.0], "elements": "O O O O O Si Si O O O O O O O Si O O Si O O O Si Si Si Si O O Si O O O Si O Si O O O O O O O Si O O O Si O Si O O Si Si O O Si O Si O O Si Si O O O Si O Si O O Si O Si O O O O Hf Hf O Hf Hf O O O O O O O O Hf O O Hf Hf O Hf O Hf Hf O O O Hf O Hf Hf O Hf O Hf O O O O Hf O Hf Hf O Hf O Hf O Hf O O O O O O O O O O O O O O O Hf Hf Hf O O Sc O O O O O Sc La La O O O O O Sc Sc O Sc Sc O", "tags": "00010000110000011110000101110100111110010010011010111110110100111001111021121221221111122221212221111121122211212212122211121112221211222121211211111111111111111111", "positions_angstrom": [[8.595, 2.858, 5.478], [7.49, 2.323, 7.788], [4.572, 2.184, 8.072], [2.504, 3.576, 12.48], [8.938, 7.068, 8.729], [7.246, 3.088, 6.379], [4.482, 1.883, 6.483], [7.182, 4.684, 6.662], [7.965, 2.486, 11.674], [5.424, 10.421, 9.124], [0.291, 10.341, 8.142], [3.583, 8.041, 6.026], [9.866, 8.601, 6.436], [5.073, 6.066, 6.59], [10.054, 2.414, 6.08], [9.868, 4.004, 12.546], [2.288, 6.258, 12.092], [4.852, 1.418, 9.476], [3.436, 0.765, 10.128], [5.875, 2.416, 5.799], [7.478, 7.368, 6.628], [3.532, 6.531, 6.63], [8.811, 2.454, 8.71], [3.205, 4.879, 11.871], [6.568, 6.095, 7.165], [8.589, 4.148, 9.152], [4.118, 8.586, 10.638], [5.11, 1.927, 14.572], [2.935, 6.519, 8.151], [3.35, 4.783, 10.242], [10.207, 0.818, 5.742], [3.209, 9.513, 6.614], [4.527, 5.32, 12.718], [0.577, 9.841, 11.675], [2.228, 10.058, 12.238], [1.89, 9.208, 14.762], [8.972, 1.176, 9.616], [2.65, 5.409, 5.816], [6.499, 6.269, 8.786], [5.548, 2.173, 10.724], [4.184, 0.282, 6.238], [2.167, 3.931, 6.357], [1.012, 5.874, 9.855], [8.343, 9.506, 8.255], [10.048, 2.59, 7.69], [8.062, 5.733, 9.43], [6.02, 0.65, 15.028], [9.527, 10.202, 9.152], [8.075, 5.727, 11.062], [0.786, 3.398, 5.654], [4.388, 6.078, 14.183], [0.695, 10.269, 14.479], [9.882, 9.51, 10.544], [1.292, 8.277, 11.193], [0.933, 6.711, 11.245], [2.064, 4.099, 7.992], [3.984, 9.719, 9.549], [10.328, 10.213, 15.882], [1.741, 9.798, 6.018], [9.034, 5.382, 12.381], [8.673, 8.107, 7.46], [3.147, 9.31, 8.216], [10.164, 6.555, 12.179], [8.517, 1.192, 14.218], [7.251, 0.11, 14.054], [3.262, 2.797, 5.953], [2.335, 5.307, 9.062], [7.646, 9.149, 14.521], [6.627, 0.372, 12.533], [6.536, 1.944, 12.03], [10.36, 9.635, 13.174], [0.245, 10.005, 6.552], [3.845, 2.824, 23.455], [4.941, 2.771, 19.723], [4.947, 6.365, 19.782], [1.404, 2.823, 23.516], [8.665, 1.135, 19.435], [2.553, 4.572, 23.09], [9.053, 8.072, 21.502], [0.912, 9.879, 18.1], [10.465, 6.322, 21.992], [9.094, 9.828, 23.452], [4.963, 8.1, 17.799], [2.449, 6.292, 19.414], [2.081, 1.116, 17.805], [4.928, 9.778, 19.847], [10.056, 1.116, 18.026], [9.093, 2.827, 23.454], [6.652, 2.825, 23.509], [2.552, 1.072, 23.089], [6.333, 1.075, 21.691], [7.643, 2.987, 19.144], [7.799, 4.574, 23.083], [3.701, 4.532, 19.298], [1.404, 9.821, 23.514], [10.466, 2.824, 21.986], [9.056, 1.081, 21.498], [0.91, 2.853, 18.235], [3.522, 1.097, 19.362], [7.738, 5.871, 16.639], [3.046, 5.57, 14.964], [7.637, 6.281, 19.392], [2.552, 8.071, 23.092], [2.433, 2.855, 19.656], [0.901, 6.288, 18.052], [5.214, 6.325, 21.982], [6.329, 4.575, 21.692], [7.8, 8.073, 23.084], [10.159, 8.095, 17.891], [6.11, 2.636, 17.651], [3.805, 1.075, 21.504], [2.223, 8.134, 17.592], [6.653, 6.325, 23.507], [3.846, 9.827, 23.461], [8.81, 8.113, 19.392], [3.804, 8.078, 21.505], [3.559, 8.04, 19.33], [7.802, 1.075, 23.081], [1.081, 1.074, 21.7], [10.468, 9.822, 21.985], [10.171, 6.407, 19.854], [8.829, 4.614, 19.466], [10.188, 4.624, 18.046], [5.215, 2.824, 21.983], [7.475, 0.872, 17.68], [5.327, 4.601, 17.913], [10.118, 2.831, 19.9], [1.079, 4.575, 21.704], [1.406, 6.322, 23.522], [3.848, 6.325, 23.458], [10.185, 9.816, 19.803], [6.653, 9.825, 23.51], [4.006, 7.654, 13.994], [2.393, 9.782, 19.526], [9.05, 4.58, 21.499], [3.802, 4.578, 21.502], [9.094, 6.324, 23.463], [7.614, 9.847, 19.731], [1.081, 8.069, 21.703], [6.205, 9.814, 18.244], [5.214, 9.825, 21.986], [6.25, 6.457, 17.919], [4.921, 0.938, 17.863], [6.33, 8.076, 21.693], [2.406, 1.509, 12.3], [1.013, 1.333, 14.022], [3.664, 1.59, 13.959], [5.644, 5.881, 15.133], [5.959, 2.741, 13.383], [8.306, 5.697, 13.803], [7.195, 4.678, 15.137], [8.968, 7.664, 15.578], [2.292, 3.357, 15.197], [7.501, 8.276, 17.709], [2.274, 4.415, 17.659], [0.307, 2.801, 16.228], [4.872, 2.895, 15.855], [0.704, 6.579, 16.025], [9.639, 2.064, 12.59], [2.394, 7.532, 15.598], [7.605, 3.058, 16.283], [9.16, 1.63, 16.166], [3.155, 8.337, 12.295], [0.538, 1.057, 11.459]]}, "structure_after_r2SCAN": {"cell_angstrom": [10.5, 10.5, 29.0], "elements": "O O O O O Si Si O O O O O O O Si O O Si O O O Si Si Si Si O O Si O O O Si O Si O O O O O O O Si O O O Si O Si O O Si Si O O Si O Si O O Si Si O O O Si O Si O O Si O Si O O O O Hf Hf O Hf Hf O O O O O O O O Hf O O Hf Hf O Hf O Hf Hf O O O Hf O Hf Hf O Hf O Hf O O O O Hf O Hf Hf O Hf O Hf O Hf O O O O O O O O O O O O O O O Hf Hf Hf O O Sc O O O O O Sc La La O O O O O Sc Sc O Sc Sc O", "tags": "00010000110000011110000101110100111110010010011010111110110100111001111021121221221111122221212221111121122211212212122211121112221211222121211211111111111111111111", "positions_angstrom": [[8.595, 2.858, 5.478], [7.49, 2.323, 7.788], [4.572, 2.184, 8.072], [2.509, 3.594, 12.369], [8.938, 7.068, 8.729], [7.246, 3.088, 6.379], [4.482, 1.883, 6.483], [7.182, 4.684, 6.662], [8.039, 2.618, 11.521], [5.462, 10.393, 9.081], [0.291, 10.341, 8.142], [3.583, 8.041, 6.026], [9.866, 8.601, 6.436], [5.073, 6.066, 6.59], [10.054, 2.414, 6.08], [9.995, 3.987, 12.441], [2.325, 6.271, 12.085], [4.924, 1.4, 9.415], [3.512, 0.78, 10.089], [5.875, 2.416, 5.799], [7.478, 7.368, 6.628], [3.532, 6.531, 6.63], [8.811, 2.454, 8.71], [3.25, 4.904, 11.832], [6.568, 6.095, 7.165], [8.598, 4.154, 9.112], [4.145, 8.597, 10.65], [5.09, 1.851, 14.238], [2.935, 6.519, 8.151], [3.406, 4.825, 10.208], [10.207, 0.818, 5.742], [3.209, 9.513, 6.614], [4.583, 5.284, 12.702], [0.602, 9.822, 11.504], [2.222, 10.098, 11.983], [1.978, 9.144, 14.355], [8.952, 1.164, 9.608], [2.65, 5.409, 5.816], [6.499, 6.269, 8.786], [5.626, 2.283, 10.549], [4.184, 0.282, 6.238], [2.167, 3.931, 6.357], [1.009, 5.813, 9.875], [8.343, 9.506, 8.255], [10.048, 2.59, 7.69], [8.071, 5.73, 9.395], [5.998, 0.561, 14.667], [9.527, 10.202, 9.152], [8.121, 5.713, 11.02], [0.786, 3.398, 5.654], [4.402, 6.074, 14.147], [0.753, 10.218, 14.226], [9.854, 9.428, 10.485], [1.31, 8.242, 11.102], [0.954, 6.692, 11.241], [2.064, 4.099, 7.992], [4.026, 9.698, 9.531], [10.388, 10.085, 15.614], [1.741, 9.798, 6.018], [9.092, 5.321, 12.294], [8.673, 8.107, 7.46], [3.147, 9.31, 8.216], [10.193, 6.542, 12.195], [8.505, 1.083, 13.885], [7.226, 0.035, 13.677], [3.262, 2.797, 5.953], [2.335, 5.307, 9.062], [7.587, 9.051, 14.065], [6.658, 0.419, 12.174], [6.62, 2.029, 11.824], [10.364, 9.626, 12.974], [0.245, 10.005, 6.552], [3.507, 2.745, 23.007], [4.655, 2.661, 19.282], [4.628, 6.293, 19.325], [1.065, 2.744, 23.067], [8.368, 1.028, 19.019], [2.215, 4.494, 22.642], [8.715, 7.993, 21.053], [0.622, 9.809, 17.702], [10.126, 6.243, 21.543], [8.756, 9.749, 23.003], [4.637, 7.998, 17.331], [2.146, 6.202, 18.991], [1.821, 1.044, 17.386], [4.618, 9.679, 19.392], [9.796, 1.053, 17.639], [8.755, 2.748, 23.006], [6.314, 2.746, 23.06], [2.214, 0.994, 22.641], [5.994, 0.996, 21.242], [7.355, 2.894, 18.77], [7.461, 4.495, 22.634], [3.416, 4.454, 18.866], [1.065, 9.742, 23.066], [10.128, 2.745, 21.537], [8.717, 1.002, 21.049], [0.644, 2.776, 17.87], [3.224, 0.997, 18.928], [7.689, 5.596, 16.55], [3.059, 5.534, 14.876], [7.29, 6.241, 19.031], [2.214, 7.992, 22.643], [2.148, 2.765, 19.273], [0.615, 6.221, 17.662], [4.876, 6.246, 21.533], [5.99, 4.496, 21.243], [7.461, 7.995, 22.635], [9.862, 7.994, 17.473], [5.842, 2.513, 17.336], [3.467, 0.996, 21.055], [1.928, 8.088, 17.246], [6.314, 6.246, 23.058], [3.507, 9.748, 23.012], [8.469, 8.009, 18.955], [3.466, 8.0, 21.056], [3.273, 7.966, 18.905], [7.464, 0.996, 22.632], [0.743, 0.995, 21.251], [10.13, 9.743, 21.536], [9.844, 6.329, 19.411], [8.5, 4.58, 18.965], [9.988, 4.534, 17.657], [4.877, 2.745, 21.534], [7.193, 0.76, 17.302], [5.068, 4.486, 17.538], [9.802, 2.759, 19.47], [0.741, 4.496, 21.256], [1.067, 6.243, 23.074], [3.51, 6.246, 23.01], [9.846, 9.741, 19.365], [6.315, 9.746, 23.061], [4.057, 7.635, 13.932], [2.09, 9.72, 19.14], [8.712, 4.502, 21.05], [3.463, 4.5, 21.053], [8.756, 6.245, 23.014], [7.284, 9.72, 19.295], [0.742, 7.99, 21.254], [5.906, 9.702, 17.788], [4.876, 9.747, 21.537], [5.956, 6.346, 17.445], [4.635, 0.835, 17.428], [5.992, 7.997, 21.244], [2.459, 1.528, 11.942], [1.043, 1.286, 13.792], [3.711, 1.474, 13.537], [5.646, 5.935, 15.156], [6.018, 2.758, 13.19], [8.272, 5.564, 13.682], [7.12, 4.538, 14.96], [8.811, 7.546, 15.223], [2.178, 3.274, 14.923], [7.2, 8.165, 17.218], [2.058, 4.288, 17.251], [0.089, 2.742, 15.836], [4.754, 2.81, 15.502], [0.548, 6.535, 15.622], [9.71, 2.04, 12.397], [2.286, 7.468, 15.342], [7.444, 2.903, 15.976], [8.988, 1.566, 15.816], [3.134, 8.402, 12.306], [0.542, 1.046, 11.216]]}, "run_times": ["melt and quench of 2 cells with the learned potential PET-MAD, 64 runs (164 atoms): 1,986 to 5,424 s each on 4 vCPUs (AMD EPYC, Intel Xeon).", "r²SCAN relaxation, 128 runs (164 atoms): 110 to 802 s each on 16 vCPUs (AMD EPYC, Intel Xeon).", "HSE06 single point, 4 runs (164 atoms): 373 to 626 s each on 16 vCPUs (AMD EPYC, Intel Xeon)."]}